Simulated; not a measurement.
{"film": "amorphous LaAlO₃", "guest": "Ca", "method": "Plane-wave PAW DFT in our DFT code, at Γ, in fixed periodic cells with one added atom of the guest. Many starts were proposed by a learned potential, and r²SCAN found every structure here, with a cutoff of 330 eV, coarse grids and a held total spin. Energies are single points at those structures, with a free spin and the program's search for lower electronic states, in r²SCAN, r²SCAN+rVV10 and PBEsol at 570 eV, and in HSE06 and DD-PBE0 at 510 eV. (The cutoffs are smooth, and the program's warnings quote their upper ends, 10% higher.) Another method may prefer another site, spin or path than r²SCAN's. DD-PBE0 is PBE0 with 1/ε∞ of exact exchange, here 0.29. A full shell with a wide gap was tested for a magnetic state only in r²SCAN. There is no spin–orbit coupling, and no thermal or zero-point term. A cell's highest filled and lowest empty Kohn–Sham levels are given where they lie at the guest, shifted for its images, which can put them outside the gap.", "cells": "The film is modelled by 6 periodic cells, with no surface, which were chosen from 8 for a low energy and a wide gap. First the learned potential PET-MAD-S 1.6 quenched them from the melt at a median rate of about 60 K/ps, with springs to keep hot anions from pairing. r²SCAN, in an earlier build of our DFT code, then aged each by keeping whichever of over 100 local disturbances lowered it, and r²SCAN+rVV10 relaxed it to zero stress. This record uses 2 of them.", "check_against_measurements": "We found no measured energy of solution or charge level to check these against. Ten ions' bonds in silica, two silicate glasses and As₂Se₃ were a mean of 3.7% from those in X-ray absorption, and mostly too long, which missed our mark of 3%. The measured ions have compensating charges nearby, which these lack, and six are in a glass of another composition.", "known_errors": "Cells scatter by a median 0.14 eV, and in 10 trials another seed's first search moved the stablest energy by a mean of 0.15 eV (each about 6% of a typical one), and at worst by 0.65 eV. In cells four times as large, 9 energies at charge +1 moved by a mean of 0.02 eV (about 1%), 16 at +2 by 0.10 eV (2%), and 10 at higher charges by 0.25 eV (5%), and at worst by 0.53 eV. About a tenth of charged sites have a potential that is centred away from the guest, and can be further off. VASP's r²SCAN, at the same structures, differed from 21 energies of solution by a mean of 0.04 eV (1.5%). A search twice as hard found a site over 0.1 eV lower for 16 of 81 charges, and ended that much higher for 3. Real films have rarer and deeper sites, and other defects, than a few small cells do, and their density may differ.", "film_alone": {"atoms_in_a_cell": {"Al": 21, "La": 21, "O": 63}, "density_g_per_cm3": 4.99, "r²SCAN_permittivity_at_Γ_as_a_median_of_three_cells": {"static": 16.14, "optical": 3.48}, "gap_at_Γ_eV": {"r²SCAN": 4.15, "r²SCAN+rVV10": 4.06, "PBEsol": 3.61, "HSE06": 5.2, "DD-PBE0": 6.3}}, "definitions": "An energy of solution is that of moving one atom from its own crystal (fcc Ca, relaxed in each semilocal method on a dense mesh), or from the vacuum, to the lowest site found in a cell. Any electrons go to or from the middle of that method's gap. A real contact sets another Fermi level, and each eV higher adds the charge × 1 eV, so a negative energy needn't mean that the metal dissolves. A charge is the whole cell's, and needn't be the guest's oxidation state. Its images are corrected by Kumagai and Oba's scheme. Charges from 0 to +2 were tried. A learned potential relaxed over 100 starts in a cell, in its voids and its bonds, and at each charge r²SCAN relaxed the lowest few and some others. In cell 1 r²SCAN also started from low sites found there for In, Sn and Pd. In cell 2 r²SCAN also started from low sites found there for Ru, In and Mg. The guest replaces no atom, so a slow reaction with the film could end lower. A charge has values only if r²SCAN leaves no loose electron, hole or spin in the film in at least half of the cells, though the film's own bonds may take up or give a pair of electrons. A level under 0 or over the gap lies in a band. Two of the film's atoms count as bonded up to 0.33 Å over their covalent radii's sum, unless both are Si, Ge, B or P and they share two or more N, O or C neighbours. A bond is listed as broken or made only if their distance also changes by over 0.5 Å, and a metal's contacts with metals, Si or Ge aren't listed.", "stablest_charge_at_mid-gap": {"r²SCAN": "+2", "r²SCAN+rVV10": "+2", "PBEsol": "+2", "HSE06": "+2", "DD-PBE0": "+2"}, "its_mean_energy_of_solution_eV": {"from_its_crystal": {"r²SCAN": -3.6, "r²SCAN+rVV10": -3.89, "PBEsol": -3.57}, "from_the_free_atom": {"r²SCAN": -5.7, "r²SCAN+rVV10": -6.12, "PBEsol": -5.67, "HSE06": -5.44, "DD-PBE0": -5.64}}, "methods_agree_on": {"the_sign_from_its_crystal": true, "the_sign_from_the_free_atom": true}, "by_charge": {"+2": {"mean_from_its_crystal_eV": {"r²SCAN": -3.6, "r²SCAN+rVV10": -3.89, "PBEsol": -3.57}, "mean_from_the_free_atom_eV": {"r²SCAN": -5.7, "r²SCAN+rVV10": -6.12, "PBEsol": -5.67, "HSE06": -5.44, "DD-PBE0": -5.64}, "r²SCAN_lowest_sites": {"cell 1": {"from_its_crystal_eV": -3.37, "the_same_in_VASP_6.6.1_eV": -3.38, "charge_correction_in_that_eV": 0.34, "film's_bonds_changed": {"broken": {"Al–O": 2, "La–O": 8}, "made": {"La–O": 14}}, "neighbours_Å": "O 2.21, O 2.26, O 2.29, O 2.34, O 2.44", "guest's_Bader_charge_e": 1.57, "cell's_moment_μB": 0, "atoms_within_3.6_Å_of_the_guest_xyz": "O -0.07 -1.75 -1.35; O 0.54 -0.66 2.09; O -2.28 0.00 -0.13; O -0.39 2.04 1.08; O -0.43 1.09 -2.14; La -1.80 2.69 -0.61; Al 2.13 -1.38 2.09; La -2.06 -0.65 -2.58; O 1.56 2.78 -1.25; Al -0.94 -3.19 -0.88; Al 1.01 1.90 -2.70; O 2.51 -2.28 0.65; La -1.59 -1.64 2.64; La 1.75 2.49 1.74"}, "cell 2": {"from_its_crystal_eV": -3.83, "charge_correction_in_that_eV": 0.33, "film's_bonds_changed": {"broken": {"Al–O": 6, "La–O": 29}, "made": {"Al–O": 9, "La–O": 28}}, "neighbours_Å": "O 2.30, O 2.35, O 2.38, O 2.41, O 2.74", "guest's_Bader_charge_e": 1.62, "cell's_moment_μB": 0, "atoms_within_3.6_Å_of_the_guest_xyz": "O 0.34 -1.61 1.60; O -0.70 1.50 1.67; O 0.70 0.69 -2.16; O -2.23 -0.35 -0.84; O -0.45 -2.60 -0.75; Al -1.83 -1.93 -1.62; O 3.05 0.29 -0.74; O 1.56 2.61 0.86; Al -0.47 -3.04 0.94; Al 0.86 2.03 2.35; Al 0.73 -0.80 -3.15; Al 1.67 -1.15 2.65; Al 2.43 1.21 -2.07; O 1.85 0.63 2.82; O -0.94 -1.39 -3.07; Al -1.59 0.80 3.03"}}}}, "charges_with_no_value": {"0": "In r²SCAN an electron lies in the film, away from the guest, in most or all of the cells.", "+1": "In r²SCAN an electron lies in the film, away from the guest, in most or all of the cells."}, "doubts": ["Some of these results are doubtful; see the notes after them."], "notes_on_the_results": {"doubts": ["At charge +2 in cell 2, the film ends 0.12 eV lower in r²SCAN once the guest is taken out again, and that gain isn't counted."]}, "run_times": ["relaxations with a learned potential, and not DFT, 12 runs (106 atoms): 7 to 20 s each on one shared H100.", "relaxations at each charge, in r²SCAN at the searches' cutoff, in our DFT code, 2 runs (106 atoms): 675 to 807 s each on 8 vCPUs (AMD EPYC).", "relaxations at each charge, in r²SCAN at the searches' cutoff, in our DFT code, 5 runs (106 atoms): 1 to 377 s each on 4 vCPUs (AMD EPYC 9755).", "single points in r²SCAN, then r²SCAN+rVV10, then PBEsol, with the search for lower states, in our DFT code, 4 runs (105 to 106 atoms): 85 to 160 s each on 8 vCPUs (AMD EPYC, AMD EPYC 9755, Intel Xeon).", "single points in HSE06, then DD-PBE0, with the search for lower states, in our DFT code, 2 runs (105 atoms): 16 to 19 s each on one H200.", "relaxations of the film with the guest taken out, in r²SCAN at the searches' cutoff, in our DFT code, 3 runs (105 atoms): 78 to 473 s each on 4 vCPUs (AMD EPYC 9755).", "single points in r²SCAN, with the search for lower states, in our DFT code, 3 runs (105 atoms): 57 to 146 s each on 8 vCPUs (AMD EPYC 9755).", "single points in HSE06, then DD-PBE0, with the search for lower states, in our DFT code, 2 runs (106 atoms): 16 to 19 s each on one H100.", "the free atom in r²SCAN, in our DFT code (1 atoms): 54 s on 8 vCPUs (AMD EPYC).", "the free atom in r²SCAN+rVV10, in our DFT code (1 atoms): 56 s on 8 vCPUs (AMD EPYC).", "the free atom in PBEsol, in our DFT code (1 atoms): 7 s on 8 vCPUs (AMD EPYC).", "the free atom in HSE06, in our DFT code (1 atoms): 33 s on 8 vCPUs (AMD EPYC).", "the free atom in DD-PBE0, in our DFT code (1 atoms): 32 s on 8 vCPUs (AMD EPYC).", "the guest's own crystal, relaxed in r²SCAN, in our DFT code (1 atoms): 35 s on 8 vCPUs (AMD EPYC).", "the guest's own crystal, relaxed in r²SCAN+rVV10, in our DFT code (1 atoms): 47 s on 8 vCPUs (AMD EPYC).", "the guest's own crystal, relaxed in PBEsol, in our DFT code (1 atoms): 14 s on 8 vCPUs (AMD EPYC)."]}